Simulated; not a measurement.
{"formula": "Rh2NbSn", "space_group": "I4/mmm", "property": "optical response and colour of a metal", "method": {"name": "r²SCAN", "program": "dft", "known_error": "In our tests on 21 metals, its reflectance near 633 nm missed the measured one by 4 percentage points in the median, but by 19 to 28 in copper, TiN and AuAl₂, and in an earlier test by 38 in VN."}, "notes": ["The spectrum is that of independent particles, without local fields or spin–orbit coupling. The free electrons' damping isn't calculated, but taken as 0.1 eV. The transitions between bands are smeared by 0.1 eV, and their lifetimes, which would smooth peaks and dips, are left out.", "A reflectance is a flat surface's at normal incidence, and the colour is that of its mirror reflection in daylight. They and ε are means over polarisations. The film is free-standing and has that mean ε, and the sunlight is AM1.5G. The sphere is far smaller than the wavelength, and a value for a range is a mean over photon energy.", "These are the figures of the magnetic order that is given, and can change much with that order. The plasma energy and colour can be far off if the moments are false.", "The lowest plasmon is taken as the first energy at which ε₁ rises through zero with an ε₂ under 2, or under 5 if that zero is sharp. The strongest peak of energy loss can lie far higher. Over 8 eV ε₁ often grazes zero, so the plasmon can be many eV wide, and another zero could have counted. Its energy hasn't been tested against measurement."], "caution": "The crystal's structure or ground state is in some doubt; see the notes after the results.", "structure": {"cell": {"a": 4.111, "c": 7.633}, "sites": [["Rh", "4d", 0, 0.5, 0.25], ["Nb", "2a", 0, 0, 0], ["Sn", "2b", 0, 0, 0.5]], "relaxed_in": "r²SCAN", "starting_structure": "a calculated one, made by putting other elements into a structure from the Materials Project or the Crystallography Open Database and relaxing it with the learned potential PET-OMat"}, "values": {"unscreened_plasma_energy_of_free_electrons_eV": 3.7, "least_unscreened_plasma_energy_over_polarisations_eV": 3.46, "polarisation_of_plasmon_and_onset": "none, as they are those of the mean ε", "lowest_plasmon_eV": 13.96, "interband_onset_eV": null, "reflectance_percent": {"450 nm": 55, "550 nm": 50, "633 nm": 50, "650 nm": 50}, "permittivity_at_633_nm": {"ε1": 12, "ε2": 21}, "interband_ε2": {"0.5 eV": 40, "0.75 eV": 38, "1 eV": 27, "1.25 eV": 20, "1.5 eV": 20, "2 eV": 21, "3 eV": 24, "5 eV": 10}, "colour_CIELAB": {"L*": 76, "a*": 1, "b*": -4, "C*": 4}, "sunlight_absorbed_by_an_opaque_piece_percent": 47, "daylight_through_a_10_nm_film_percent": 19, "width_of_hyperbolic_range_eV": 0.0, "absorption_of_a_small_sphere_in_water_um2_per_um3": {"400 to 700 nm": 8.4, "700 to 1350 nm": 4.8}, "mean_interband_ε2_from_800_to_2500_nm": 28}, "ground_state": {"method": "r²SCAN", "program": "dft", "energy_above_hull_meV_per_atom": 65, "magnetic_order": "ferromagnetic", "kind_of_order_is_decided_in_this_method": false}, "notes_on_the_results": {"notes": ["The free electrons' plasma energy is 3.70 eV (3.8 across c and 3.5 along c). The mean ε₁ first rises through zero at 0.75 eV, but with an ε₂ of 41 that is too damped to count as a plasmon. The lowest zero that is sharp, or has little loss, is the plasmon at 13.96 eV.", "Up to 8 eV, the mean ε₂ of the transitions between bands has a local peak of 27 at 2.8 eV. It is already over 1 at 0.3 eV, the lowest energy that is looked at, so no onset is given. A clear window, in which it stays under 1 just above the plasmon, is looked for only where the plasmon lies under 5 eV.", "The absorption of a small sphere of it in water has no strong, clear peak between 0.5 and 5 eV, but rises to 53 μm² per μm³ by 5 eV. The sphere's plasmon needs ε₁ near −3.5 and a small ε₂.", "From 3.03 eV to 3.35 eV, ε₁ is negative for one polarisation and positive for another, and that is the widest of several such stretches. But to count as hyperbolic it has to be larger in size than ε₂ in both, and no such range is 0.05 eV wide. Within that stretch it comes nearest at 3.16 eV, where ε is −1.7 + 21i across c and 10 + 26i along c.", "The remaining notes are on the crystal's structure and ground state.", "The magnetic order is undecided, since the lowest states are too close to rank with confidence. DFT often gives a metal weak moments that the real one lacks, so this one's may not be real."]}, "run_times": {"this_property": ["r²SCAN single point with independent-particle optics (4 atoms, 3,456 k-points, 68 bands, k·p interpolation between the k-points, spin-polarised): 2.1 min on 4 vCPUs (AMD EPYC)."]}}